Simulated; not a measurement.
{"formula": "NbMnCoIr", "space_group": "Pmmm", "property": "magnetic ground state among collinear orders", "method": {"name": "r²SCAN", "program": "dft", "known_error": "On metals of V to Ni other than oxides and halides in our tests, it told rightly whether a magnet has a net moment or is an antiferromagnet in 82 of 96, made strong magnets' net moments 14% too large on average, and gave moments to 13 of 22 that have no magnetic order. Its competing phases and elements may have used any of our builds. Put on one zero, their energies agreed within 0.13 meV per atom in nine of ten, but about one magnetic run in fifty ended in another state."}, "notes": ["The moments are spins alone, and a site's is that within a sphere whose radius is about 0.4 of its atom's shortest bond.", "The values with spin–orbit coupling rest on a further run, with no atom moved and the spins started along c. All the others leave it out.", "The polarisation is averaged over about 0.1 eV.", "Moments that are too large can reverse the polarisation's sign, as they do in iron.", "r²SCAN puts the magnetic metals Cr, Fe and Co too low in energy beside many of their compounds, so one that has been made can seem unstable, most of all where that element is among its competing phases.", "In our tests r²SCAN made most magnetic metals' net moments too large, a few by over half. A weak moment can be several times too large, and even a large one may not be real."], "caution": "Some of these results are doubtful; see the notes after them.", "values": {"magnetic_order": "ferromagnetic", "kind_of_order_is_decided_in_this_method": true, "net_moment_μB_per_formula_unit": 5.71, "magnetisation_T": 1.15, "site_moments_μB": {"Mn": 3.78, "Co": 1.71, "Ir": 0.39}, "spin_polarisation_at_fermi_level_percent": 59, "with_spin_orbit": {"sizes_of_spin_moments_μB": {"Mn": 3.77, "Co": 1.71, "Ir": 0.37}, "net_spin_moment_μB_per_formula_unit": 5.7}, "without_it_on_the_same_k_points": {"sizes_of_spin_moments_μB": {"Mn": 3.78, "Co": 1.71, "Ir": 0.39}, "net_spin_moment_μB_per_formula_unit": 5.71}, "list_of_orders": [{"order": "parallel spins", "energy_meV_per_magnetic_atom": 0}, {"order": "spins opposed in none of the Co–Mn pairs at 2.65 Å, none of the Mn–Mn pairs at 3.11 Å and half at 4.35 Å", "energy_meV_per_magnetic_atom": 21}, {"order": "spins opposed in none of the Co–Mn pairs at 2.65 Å, none of the Mn–Mn pairs at 3.11 Å and all at 4.35 Å", "energy_meV_per_magnetic_atom": 28}, {"order": "Co opposed to Mn (spins opposed in all of the Co–Mn pairs at 2.65 Å, none of the Mn–Mn pairs at 3.11 Å and none at 4.35 Å)", "energy_meV_per_magnetic_atom": 270}]}, "structure": {"cell": {"a": 4.347, "b": 3.106, "c": 4.299}, "sites": [["Nb", "1a", 0, 0, 0], ["Mn", "1d", 0.5, 0, 0.5], ["Co", "1f", 0.5, 0.5, 0], ["Ir", "1g", 0, 0.5, 0.5]], "relaxed_in": "r²SCAN", "starting_structure": "a calculated one from the Alexandria database"}, "ground_state": {"method": "r²SCAN", "program": "dft", "energy_above_hull_meV_per_atom": 73}, "notes_on_the_results": {"notes": ["By their coarse meshes of k-points, the list's energies can be several meV off.", "The crystal's relaxation moved far from the starting structure.", "This is the lowest state found from 17 collinear starts. The list's distances and energies, per Mn or Co atom, are from rougher runs with fewer k-points, on the structure relaxed from parallel spins. With the two compared states relaxed and with the full k-points, the best other state of short period (spins opposed in none of the Co–Mn pairs at 2.65 Å, none of Mn–Mn at 3.11 Å and all at 4.35 Å) lies 24 meV per Mn or Co atom higher. An order that turns over less often, as with two layers up and two down, or unevenly, as with one spin in four, lies closer to parallel spins, at +21 meV per Mn or Co atom in the rougher runs, but isn't counted as the best other state. The list leaves out further states, from +140 up."]}}